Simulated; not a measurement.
{"formula": "La4Cu6MnS10", "space_group": "P-1", "property": "orbital make-up of the electronic states", "method": {"name": "r²SCAN, with Löwdin's projections of the states", "program": "our DFT code", "known_error": "In our tests on 61 crystals, our DFT code and VASP agreed within 0.05 eV on a centre and 1 point on a share nine times in ten, but another choice of orbitals often changes a share by 10 to 60% of itself, and typically moves a centre by 0.1 eV, or by 0.3 for an early metal's d and 0.7 for a metal's p."}, "notes": ["Our DFT code projects the states on free atoms' orbitals, made orthogonal by Löwdin's method, and our own script averages over energy, so counts and shares are approximate.", "A shell's centre is the mean energy of the middle 80% of its filled states, over all its element's atoms, and its marks are the means around their 10% and 90% points. Its count includes its share of the bonds, so a formally empty shell has one too.", "Energies are from the valence-band top, and states are counted down to −12 eV, or −17 for La 5d and S 3p. A shell may have gaps between its marks, so its centre is a mean and needn't be a level. Weight in a distant band can pull a mark far out, and the centre too.", "The shares of the highest filled and the lowest empty state are means over any states that are degenerate with them. Those within 0.3 eV can differ, since a flatter band nearby can outweigh that state.", "The rest of the states lies in shells that aren't named, such as most elements' outer s, or in no orbital, as between the atoms. Most metals' empty p shells aren't projected on, so their neighbours' counts and shares take in part of that weight.", "The d shell of La is wide enough to take in part of the neighbours' states, so its weight in the filled states can be too high.", "The f shell of La is empty in the free atom, so its count is mixed in from other states, and its weight in the filled states depends much on the projection.", "r²SCAN puts the empty f levels of La too low, so their share of the lowest empty states can be too high.", "The remaining notes are on the crystal's structure and ground state.", "r²SCAN can choose the wrong magnetic order, or give one to a crystal that really has none."], "caution": "The crystal's structure or ground state is in some doubt; see the notes after the results.", "structure": {"cell": {"a": 6.604, "b": 7.301, "c": 8.822, "alpha": 83.56, "beta": 74.3, "gamma": 89.86}, "sites": [["La", "2i", 0.2234, 0.426, 0.6722], ["La", "2i", 0.4421, 0.0899, 0.2523], ["Cu", "2i", 0.057, 0.8391, 0.5492], ["Cu", "2i", 0.1671, 0.4041, 0.0734], ["Cu", "2i", 0.2764, 0.7039, 0.1543], ["Mn", "1a", 0, 0, 0], ["S", "2i", 0.0293, 0.9142, 0.283], ["S", "2i", 0.1802, 0.4069, 0.3315], ["S", "2i", 0.1804, 0.6924, 0.9187], ["S", "2i", 0.372, 0.2056, 0.9258], ["S", "2i", 0.41, 0.7707, 0.4997]], "relaxed_in": "r²SCAN", "starting_structure": "a measured one from the Crystallography Open Database"}, "values": {"filled_shells": {"La 5d": {"electrons_per_atom": 1.8, "centre_eV": null, "lower_mark_eV": null, "upper_mark_eV": -1.1}, "La 4f": {"electrons_per_atom": 0.2, "centre_eV": -1.93, "lower_mark_eV": -4.3, "upper_mark_eV": -0.4}, "Cu 3d": {"electrons_per_atom": 9.7, "centre_eV": -2.04, "lower_mark_eV": -3.9, "upper_mark_eV": -0.8}, "Mn 3d": {"electrons_per_atom": 5.3, "centre_eV": -3.14, "lower_mark_eV": -4.7, "upper_mark_eV": -1.4}, "S 3p": {"electrons_per_atom": 4.8, "centre_eV": -3.45, "lower_mark_eV": -5.4, "upper_mark_eV": -0.8}}, "shares_within_0.3_eV_of_the_valence_band_top_percent": {"S 3p": 44, "Cu 3d": 42, "Mn 3d": 5, "La 5d": 4, "La 4f": 2, "the rest": 4}, "shares_within_0.3_eV_of_the_conduction_band_bottom_percent": {"La 5d": 36, "Mn 3d": 27, "La 4f": 14, "S 3p": 5, "Cu 3d": 4, "the rest": 14}, "shares_of_the_highest_filled_state_percent": {"S 3p": 54, "Cu 3d": 39, "La 4f": 3, "La 5d": 3, "the rest": 2}, "shares_of_the_lowest_empty_state_percent": {"Mn 3d": 34, "La 5d": 33, "La 4f": 12, "S 3p": 4, "Cu 3d": 3, "the rest": 15}}, "ground_state": {"method": "r²SCAN", "program": "our DFT code", "energy_above_hull_meV_per_atom": 6, "magnetic_order": "antiferromagnetic"}, "notes_on_the_results": {"notes": ["Part of La 5d lies far down, among the s bands, which pull its lower mark down to −12.3 eV, and can pull its centre too, which comes out at −4.21 eV, so neither is given as a value.", "The remaining notes are on the crystal's structure and ground state.", "Without a U, the gap in r²SCAN of a compound with moments on an open d shell can be several times too narrow."]}, "run_times": {"this_property": ["Our DFT code, r²SCAN single point with density of states (42 atoms, 3×3×3 k-mesh, 294-point k-mesh for the density of states, spin-polarised): 6.6 min on 16 vCPUs (AMD EPYC)."]}}